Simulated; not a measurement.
{"formula": "Rb2InI3", "space_group": "C2/m", "property": "relaxed structure and formation energy", "method": {"name": "r²SCAN+rVV10", "program": "our DFT code"}, "notes": ["A learned potential took the relaxation's first steps, and DFT finished it. No distortion of lower symmetry was looked for, except any that an order of spins or orbitals brings, so the crystal may be unstable against one.", "The values with spin–orbit coupling rest on a further run, with no atom moved. All the others leave it out. In our tests on six compounds, our DFT code and VASP differed by 0.01 eV per atom on average in the coupling's effect on the formation energy.", "The hull is built from a list of measured and predicted phases of these elements, in the same method. Most of those were relaxed by a learned potential and then loosely by DFT, which in a few left the potential's cell as it was.", "A label such as Rb1 counts that element's sites, in the structure's order.", "The formation energy is relative to bcc Rb, fcc In and solid I₂.", "Our list of phases has no other structure of this formula, so none was compared.", "The gap of a halide in r²SCAN+rVV10 is typically 25 to 35% too narrow, by our tests."], "structure": {"cell": {"a": 8.784, "b": 15.223, "c": 8.796, "beta": 109.48}, "sites": [["Rb", "2a", 0, 0, 0], ["Rb", "2d", 0, 0.5, 0.5], ["Rb", "4g", 0, 0.3353, 0], ["In", "4h", 0, 0.1675, 0.5], ["I", "4i", 0.2387, 0, 0.7398], ["I", "8j", 0.249, 0.1706, 0.2589]], "relaxed_in": "r²SCAN+rVV10", "before_relaxation": {"source": "a calculated one from the Alexandria database", "space_group": "C2/m", "cell": {"a": 8.982, "b": 15.58, "c": 8.977, "beta": 109.5}, "sites": [["Rb", "2a", 0, 0, 0], ["Rb", "2d", 0, 0.5, 0.5], ["Rb", "4g", 0, 0.3345, 0], ["In", "4h", 0, 0.1673, 0.5], ["I", "4i", 0.2383, 0, 0.7404], ["I", "8j", 0.2491, 0.1709, 0.2602]]}}, "values": {"formation_energy_eV_per_atom": -1.283, "energy_above_hull_meV_per_atom": 31, "cohesive_energy_eV_per_atom": 2.73, "band_gap_eV": 3.19, "gap_is_direct": true, "least_direct_gap_eV": 3.19, "density_g_per_cm3": 3.99, "volume_Å3_per_atom": 46.2, "magnetic_order": "none", "formation_energy_with_spin_orbit_eV_per_atom": -1.268, "band_gap_with_spin_orbit_eV": 3.11, "least_direct_gap_with_spin_orbit_eV": 3.11, "dimensions_of_bonding": 3, "is_polar": false, "nearest_neighbours_Å": {"In–I": 3.51, "Rb–I": 3.58}, "neighbours": {"Rb1": "6 I (2 at 3.58 and 4 at 3.66 Å) [RbI₆ octahedron]", "Rb2": "6 I at 3.60 Å [RbI₆ octahedron]", "Rb3": "6 I (2 at 3.60, 2 at 3.65 and 2 at 3.66 Å) [RbI₆ octahedron]", "In": "6 I (2 at 3.51 and 4 at 3.52 Å) [InI₆ octahedron]", "I1": "2 In at 3.52 Å and 4 Rb (1 at 3.58, 1 at 3.60 and 2 at 3.65 Å)", "I2": "2 In at 3.51 and 3.52 Å and 4 Rb (2 at 3.60 and 2 at 3.66 Å)"}, "lowest_mixture_of_other_formulas": [{"formula": "RbI", "space_group": "Fm-3m", "share_of_atoms": 0.667, "formation_energy_eV_per_atom": -1.71, "structure_is_from": "the Materials Project"}, {"formula": "InI", "space_group": "Cmcm", "share_of_atoms": 0.333, "formation_energy_eV_per_atom": -0.522, "structure_is_from": "the Materials Project"}], "energy_above_that_mixture_meV_per_atom": 31}, "notes_on_the_results": {"notes": ["Through its 6 I, In shares edges with 3 In. That count leaves out Rb.", "The relaxed crystal is itself among the listed phases, one from Alexandria.", "No moments survive from a start with parallel spins.", "The band gap is direct, at the zone-boundary point k = (0, 0, 0.5). Here k is in the reciprocal axes of the conventional cell."], "on_the_method": {"known_error": "On compounds with a large volume per atom in our tests, it missed measured formation enthalpies by 0.06 eV per atom and volumes by 1.7% on average. Its competing phases and elements may have used any of our builds. Put on one zero, their energies agreed within 0.13 meV per atom in nine of ten, but about one magnetic run in fifty ended in another state."}}, "run_times": {"relaxation_and_ground_state": ["The learned potential PET-MAD, first guess at the structure, which DFT may not use (12 atoms): 10 s on 4 vCPUs (Intel Xeon).", "Our DFT code, r²SCAN+rVV10 single point (12 atoms, 3×3×3 k-mesh, spin-polarised): 5 s on 16 vCPUs (AMD EPYC).", "Our DFT code, r²SCAN+rVV10 single point (12 atoms, 18 k-points): 12 s on 4 vCPUs (Intel Xeon).", "Our DFT code, r²SCAN+rVV10 relaxation, 2 runs (12 atoms): 5 s (80 k-points, 2 steps) and 24 s (3×3×3 k-mesh, 6 steps) on 16 vCPUs.", "Our DFT code, r²SCAN+rVV10 single point with band energies, 2 runs (12 atoms, 3×3×3 k-mesh): 5 s (bands at 34 k-points) and 6 s (bands at 49 k-points) on 16 vCPUs (AMD EPYC).", "Our DFT code, r²SCAN+rVV10+SOC single point with band energies (12 atoms, 18 k-points, bands at 9 k-points): 8 s on 16 vCPUs (AMD EPYC).", "Together these used 16 vCPU-minutes."]}}